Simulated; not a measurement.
{"formula": "TiCoSb", "space_group": "F-43m", "property": "sound speeds, the Debye temperature, and rough estimates of the thermal conductivity", "method": {"name": "Christoffel's equation for sound, starting from the crystal as relaxed in rVV10", "program": "VASP 6.6.1", "run_in": "rVV10", "by_quantity": ["Debye temperature, longitudinal speed of sound, transverse speed of sound: rVV10, from the elastic constants"], "in_general": "The elastic constants, from strained cells in the ground state's own method, give the speeds and the Debye temperature. Cahill's model gives the conductivity of a glass, and Slack's formula a rough one for the crystal, with no scattering calculated and the anharmonicity guessed from Poisson's ratio. In our test on 51 measured crystals, with r²SCAN's elastic constants, Slack's was typically off by a factor of 2.6, either way. The ground state's own program gives the stresses. Our own scripts fit the elastic constants to them, and apply the published formulas."}, "values": {"longitudinal_sound_speed_of_a_polycrystal_in_km/s": 5.66, "shear_sound_speed_of_a_polycrystal_in_km/s": 3.14, "Debye_mean_of_the_sound_speeds_in_km/s": 3.5, "highest_sound_speed_in_any_direction_in_km/s": 5.83, "lowest_sound_speed_in_any_direction_in_km/s": 3.0, "acoustic_impedance_of_a_polycrystal_in_MRayl": 41.3, "Debye_temperature_from_the_elastic_constants_in_K": 402, "least_lattice_thermal_conductivity_at_300_K_by_Cahill's_model_in_W/(m_K)": 0.88, "lattice_thermal_conductivity_at_300_K_by_Slack's_formula_in_W/(m_K)": 24.1}, "structure": {"cell": {"a": 5.928}, "sites": [["Ti", "4a", 0, 0, 0], ["Co", "4c", 0.25, 0.25, 0.25], ["Sb", "4b", 0.5, 0.5, 0.5]], "relaxed_in": "rVV10", "starting_structure": "a calculated one from the Materials Project"}, "notes_on_the_results": {"notes": ["Sound, from the elastic constants by VASP's rVV10: in a polycrystal 5.66 km/s lengthwise and 3.14 in shear, from a bulk modulus of 138 GPa, a shear modulus of 72.0 GPa and a density of 7.29 g/cm³. Its acoustic impedance is 41.3 MRayl.", "The three waves' speeds in km/s are 5.83, 3.00 and 3.00 along a. Over all directions they range from 3.00 to 5.83.", "Debye temperature: 402 K, from a mean speed of 3.50 km/s, which is over the single crystal's directions and weights the slowest waves most.", "Cahill's model gives 0.88 W/(m K) at 300 K for the conductivity that its lattice would have as a glass, which is roughly the least that it could have.", "Slack's formula gives 24 W/(m K) at 300 K, for 3 atoms in the primitive cell and a Grüneisen parameter of 1.64, which is only guessed from Poisson's ratio, 0.28. No scattering of phonons was calculated."]}, "run_times": {"this_calculation": ["The learned potential PET-OMat, finite-difference Hessian to precondition DFT's relaxation, 2 runs (3 atoms): 9 s each on 4 vCPUs (AMD EPYC).", "VASP, rVV10 relaxation in a fixed cell for the elastic constants, 2 runs (3 atoms, 7×7×7 k-mesh, 3 steps): 78 to 80 s each on 16 vCPUs (Intel Xeon).", "Together these used 43 vCPU-minutes."]}}